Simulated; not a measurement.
{"formula": "Cs2GaNpCl6", "space_group": "Fm-3m", "property": "magnetic ground state among collinear orders", "method": {"name": "r²SCAN+rVV10", "program": "dft", "known_error": "On compounds of Ce, Yb and the actinides in our tests, it told rightly whether a magnet has a net moment or is an antiferromagnet in 29 of 41, and gave moments to 30 of 43 that have no magnetic order."}, "notes": ["The moments are spins alone, and a site's is that within a sphere whose radius is about 0.4 of its atom's shortest bond.", "The values with spin–orbit coupling rest on a further run, with no atom moved and the spins started along c. All the others leave it out. A small change in an actinide's spin doesn't show that the coupling matters little.", "A partly filled 5f shell has several states in r²SCAN, and a calculation can end in one that is up to 0.1 eV per atom above the lowest, with another gap and another ranking of the magnetic orders.", "The moments on neptunium are the spins alone, without the orbital moment, which opposes the spin and is usually as large or larger. The real moments on neptunium, and their order, may be quite different, or they may vanish.", "r²SCAN puts the filled 5f levels of neptunium too high and the empty ones too low, so the real gap may be much wider than r²SCAN's, as it was by 1.5 to 2 eV in our tests of three dioxides.", "With spin–orbit coupling a gap in r²SCAN+rVV10 is usually too narrow, so it needn't be nearer the real one than the gap without."], "caution": "Some of these results are doubtful; see the notes after them.", "values": {"magnetic_order": "antiferromagnetic", "kind_of_order_is_decided_in_this_method": false, "net_moment_μB_per_formula_unit": 0.0, "site_moments_μB": {"Np": [3.65, -3.65]}, "with_spin_orbit": {"sizes_of_spin_moments_μB": {"Np": 3.53}}, "without_it_on_the_same_k_points": {"sizes_of_spin_moments_μB": {"Np": 3.65}}, "list_of_orders_from_another_structure_or_filling": [{"order": "the ground state's order (spins opposed in half of the Np–Np pairs at 7.84 Å)", "energy_meV_per_magnetic_atom": -690}, {"order": "spins opposed in 2/3 of the Np–Np pairs at 7.84 Å", "energy_meV_per_magnetic_atom": -0.1}, {"order": "parallel spins", "energy_meV_per_magnetic_atom": 0}]}, "structure": {"cell": {"a": 11.128}, "sites": [["Cs", "8c", 0.25, 0.25, 0.25], ["Ga", "4a", 0, 0, 0], ["Np", "4b", 0.5, 0.5, 0.5], ["Cl", "24e", 0.2561, 0, 0]], "relaxed_in": "r²SCAN+rVV10", "starting_structure": "a calculated one from the Alexandria database"}, "ground_state": {"method": "r²SCAN+rVV10", "program": "dft", "energy_above_hull_meV_per_atom": 110}, "notes_on_the_results": {"notes": ["By their coarse meshes of k-points, the list's energies can be several meV off.", "The runs in the list of orders had another structure, spin state or filling of the orbitals than the ground state, so their energies don't measure the coupling of its spins.", "Spins are opposed in half of the Np–Np pairs at 7.87 Å and in all at 11.13 Å. The spins form alternating (111) layers, 6.4 Å apart. With its spins parallel, the net moment is 4.00 μB per formula unit, which counts the spin outside the spheres too.", "This is the lowest state found from three collinear starts. The list's distances and energies, per Np, are from rougher runs with fewer k-points, on the structure relaxed from parallel spins. With the two compared states relaxed and with the full k-points, this state lies 609 meV per Np below parallel spins.", "In its magnetic order, a distortion strains the crystal by up to 0.6% and shifts atoms by up to 0.06 Å, which is averaged out in the structure that is given.", "Its orders lie further apart than couplings of spins could put them, mostly by their fillings of the 5f orbitals, so the order is in doubt."]}}